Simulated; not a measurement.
{"formula": "Y2AgP2O", "space_group": "C2/m", "property": "spin–orbit splittings at the band edges", "method": {"name": "r²SCAN with spin–orbit coupling", "program": "dft", "known_error": "In our tests on 11 semiconductors with no atom heavier than tellurium, r²SCAN's split-off energies were typically 5% under the measured ones (in Carrier and Wei, arXiv:cond-mat/0403409), while its gaps are usually too narrow, and its spin splittings have had only one test against measurement (Sakano et al., arXiv:1205.3005)."}, "notes": ["The bands, and so the gap, were made self-consistent with spin–orbit coupling, with no atom moved.", "The crystal has an inversion, which with time reversal keeps every level twofold, so no band's spins are split.", "Coordinates of k are in the reciprocal axes of the conventional cell.", "The remaining notes are on the crystal's structure and ground state.", "r²SCAN puts Cu's and Ag's filled d levels too high, so such a compound's gap is typically 0.6 to 1.1 eV too narrow, and can close."], "caution": "The crystal's structure or ground state is in some doubt; see the notes after the results.", "structure": {"cell": {"a": 14.785, "b": 4.062, "c": 10.634, "beta": 135.46}, "sites": [["Y", "4i", 0.124, 0, 0.3079], ["Y", "4i", 0.1809, 0, 0.7024], ["Ag", "4i", 0.3574, 0, 0.1042], ["P", "4i", 0.1432, 0, 0.0467], ["P", "4i", 0.4653, 0, 0.5651], ["O", "4i", 0.2863, 0, 0.6257]], "relaxed_in": "r²SCAN", "starting_structure": "a guess, made by putting other elements into a structure that a learned potential had relaxed, and scaling its cell"}, "values": {"r²SCAN_gap_without_the_coupling_eV": 0.11, "r²SCAN_gap_with_the_coupling_eV": 0.11, "valence_top_at": "near k = (0, 0.08, 0)", "conduction_bottom_at": "Γ", "valence_spin_splitting_meV": 0, "valence_spin_splitting_coefficient_α_eV_Å": 0, "conduction_spin_splitting_meV": 0, "conduction_spin_splitting_coefficient_α_eV_Å": 0}, "ground_state": {"method": "r²SCAN", "program": "dft", "energy_above_hull_meV_per_atom": 92, "magnetic_order": "none"}, "notes_on_the_results": {"notes": ["Without the coupling, neither edge is a threefold level that lies clear of the other bands, so no split-off energy is given.", "The remaining notes are on the crystal's structure and ground state.", "The crystal's relaxation moved far from the starting structure."]}, "run_times": {"this_property": ["r²SCAN+SOC single point with band energies (12 atoms, 81 k-points, with a search for the band edges over many further k-points): 15 s on 16 vCPUs (AMD EPYC)."]}}